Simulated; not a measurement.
{"fragment": "Mo(CH3NCH2)(N(CH3)2)", "formula": "MoC4H11N2", "face": "Mo₅Si₃(110)", "about": "Part of a network of reactions for the thermal atomic layer deposition of Mo5Si3 on itself. The slab was cut from the crystal at rev-vdW-DF2's lattice (a = 9.661, c = 4.905 Å), and is 6.8 Å thick, with its lowest 39% of atoms held and Si outermost. In rev-vdW-DF2 it had the lowest surface energy of 18 endings of 3 low-index faces that aren't polar, each in its smallest cell, at chemical potentials midway between those of the film's equilibria with its two neighbouring solids. In rev-vdW-DF2's tests of this slab with Cl, CO and an adatom, a finer k-mesh than the energies' moved an energy of adsorption by up to 0.01 eV (0.7%), a wider cell (where the site was the same) by 0.010 eV (0.5%), and more held layers by 0.11 eV (5.8%), where the percentages are of those energies' mean size.", "method": "Plane-wave PAW DFT. rev-vdW-DF2 made the structures and vibrations, from starts that learned potentials proposed, and r²SCAN+rVV10, optB88-vdW and RPBE are single points on those structures. optB88-vdW is close kin to rev-vdW-DF2, so their agreement shows little, and RPBE has no dispersion, so it binds large fragments too weakly. A star marks what is adsorbed. Each fragment is alone in its cell on a clean face, where a film that grows is crowded and rough. Energies are electronic, with no zero-point energy unless they say so. The slab is Mo30Si24, with its lowest 21 atoms held, in a cell of 1.01 nm² by 25 Å, with a dipole correction. Its k-mesh is 2×2 shifted for structures and 3×3 for energies, which are extrapolated from a Gaussian smearing of 0.2 eV. Each energy had a search for lower electronic states. rev-vdW-DF2's also tested for a magnet, and the other methods have spin only where it found one. Free molecules and solids were relaxed in rev-vdW-DF2 too, in cells and meshes of their own, and each method has one cutoff for them and the slab. Atoms count as bonded within 1.22 times the sum of their covalent radii plus 0.1 Å, and hollows of different stacking aren't told apart. Wavenumbers are with the slab held still, so by the reduced mass the stretch of a bond to one of its atoms is too low, by up to about half where that atom is much the lighter.", "search": "The learned potential PET-MAD relaxed 112 starts, which were made by docking it at random sites. It then tried 96 changes to the lowest. Another learned potential relaxed 144 more starts. DFT relaxed 5 of the proposed structures.", "known_errors": ["Against 9 binding energies of H, O and small molecules on Ru, Rh and Ir, derived from measurements, the mean absolute error was 0.33 eV (29% of the mean size) in rev-vdW-DF2, 0.49 (43%) in r²SCAN+rVV10, 0.33 (29%) in optB88-vdW and 0.29 (25%) in RPBE. In rev-vdW-DF2, all of them were too strong. RPBE's error is mostly that of NH₃ and two alkanes, which it binds too weakly or not at all. In rev-vdW-DF2, 7 differences between them of over 0.2 eV (0.61 on average) were 25% off, and 100% had the right sign. So rev-vdW-DF2 missed our pass mark (0.2 eV and 25%, with differences under 50% off and 85% right in sign). Trends between faces are barely tested. No measured case had a halogen, a precursor or a large ligand, or was on Mo or a compound.", "In all 26 whole reactions that were checked against tabulated enthalpies (of metal halides, carbonyls and RuO₄), all four methods put the way from the gaseous precursor to the film too far uphill, by a mean 1.6 to 1.9 eV a molecule (47% to 57% of the mean size). Their spread doesn't show this error, and how it's shared among the steps is unknown.", "A random 75 early fragments were searched again, about three times as hard and from another seed. In rev-vdW-DF2 that found a state over 0.1 eV lower (3% of a mean formation energy) in 6 of them, by at most 0.8 eV. The larger ones among them had had about 50 to 65 starts on PET-MAD, where later ones have 112."], "first_starts_that_became_something_else_on_PET-MAD": {"Mo(CH3NCH2)* + N(CH3)2*": 1, "MoH(N(CH3)2)(CH3NCH)*": 1, "Mo* + N(CH3)2* + CH3NCH2*": 1}, "formation_energy_eV": {"reaction": "Mo(solid) + 4 CH4(g) + 2 NH3(g) → Mo(CH3NCH2)(N(CH3)2)* + 5.5 H2(g)", "rev-vdW-DF2": 2.84, "r²SCAN+rVV10": 3.3, "optB88-vdW": 2.7, "RPBE": 4.95, "range": "2.25 eV, 65% of their mean size (0.60 eV without RPBE)", "signs": "agree"}, "in_rev-vdW-DF2": {"bonded": "Mo to 3 Mo and 3 Si; C to 1 Mo; N to 1 Mo", "bonds_to_the_slab_Å": {"Mo1–Si(s)": [2.44, 2.5, 2.52], "Mo1–Mo(s)": [3.04, 3.12, 3.13], "C2–Mo(s)": [2.23], "N5–Mo(s)": [2.15]}, "own_bonds_Å": {"Mo1–N5": 2.16, "C2–N5": 1.47, "N5–C6": 1.48, "Mo1–N14": 1.95, "C10–N14": 1.45, "N14–C15": 1.46}, "bader_charge_e": -0.24, "bader_charges_e": {"Mo1": 0.87, "C2": 0.01, "N5": -1.08, "C6": 0.3, "C10": 0.33, "N14": -1.05, "C15": 0.33}, "work_function_eV": {"clean": 4.92, "with_it": 3.82}, "d_band_centre_of_the_bonded_atoms_when_clean_eV": -0.34, "largest_move_of_a_slab_atom_Å": 0.17, "wavenumbers_cm-1": "38 57 68 109 140 148 160 184 207 215 223 253 293 303 310 338 381 439 547 559 596 895 931 1022 1023 1043 1069 1079 1097 1136 1148 1178 1225 1370 1377 1390 1400 1411 1420 1423 1426 1429 1443 2853 2876 2880 2888 2906 2926 2929 2942 3000 3002 3003", "poses_and_their_eV_above_it_on_the_structures_mesh": [["Mo to 3 Mo and 3 Si; C to 1 Mo; N to 1 Mo", 0.0], ["Mo to 3 Mo and 3 Si; C to 1 Mo; N to 1 Mo; N to 2 Mo", 0.08], ["Mo to 3 Mo and 3 Si; C to 1 Si; N to 1 Mo", 0.09]], "structure_Å": "Mo1 0.00 0.00 0.93; C2 -3.05 -0.09 1.18; H3 -2.75 -1.03 1.69; H4 -3.91 0.32 1.73; N5 -1.95 0.89 1.20; C6 -2.05 1.74 2.40; H7 -2.99 2.32 2.38; H8 -2.04 1.11 3.30; H9 -1.21 2.45 2.45; C10 -0.01 -2.26 2.97; H11 -0.69 -2.68 2.21; H12 0.87 -2.93 3.04; H13 -0.53 -2.26 3.94; N14 0.40 -0.91 2.60; C15 1.27 -0.30 3.60; H16 0.77 -0.28 4.59; H17 1.52 0.73 3.31; H18 2.21 -0.87 3.70; Mo(s) 0.61 0.71 -2.05; Si(s) -1.01 -1.15 -0.97; Mo(s) 1.67 -1.80 -1.01; Mo(s) -1.92 1.55 -0.85; Si(s) 2.25 0.64 0.04; Si(s) 0.50 2.32 0.08; Mo(s) -3.77 -0.46 -0.90"}, "run_times": ["a search for a fragment's poses with the learned potential PET-MAD (72 atoms): 971 s on 16 vCPUs (Intel Xeon).", "relaxations with a learned potential, and not DFT (72 atoms): 29 s on one shared H100.", "rev-vdW-DF2 relaxation of a slab, 6 runs (54 to 72 atoms): 20 to 595 s each on 16 vCPUs (AMD EPYC, Intel Xeon).", "rev-vdW-DF2 single point on a slab, with a search for lower electronic states, 4 runs (54 to 72 atoms): 17 to 386 s each on 16 vCPUs (AMD EPYC, Intel Xeon).", "r²SCAN+rVV10 single point on a slab, with a search for lower electronic states, 2 runs (54 to 72 atoms): 51 to 84 s each on 16 vCPUs (AMD EPYC).", "optB88-vdW single point on a slab, with a search for lower electronic states, 2 runs (54 to 72 atoms): 41 s each on 16 vCPUs (AMD EPYC, Intel Xeon).", "RPBE single point on a slab, with a search for lower electronic states, 2 runs (54 to 72 atoms): 41 to 61 s each on 16 vCPUs (Intel Xeon).", "rev-vdW-DF2 force constants of an adsorbate by finite differences in the DFT code, 3 runs (72 atoms): 417 to 607 s each on 16 vCPUs (AMD EPYC)."]}